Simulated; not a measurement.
{"formula": "CeGdCl3", "space_group": "C2/m", "property": "orbital make-up of the electronic states", "method": {"name": "r²SCAN+U (U = 1 eV on Ce), with Löwdin's projections of the states", "program": "dft", "known_error": "We haven't tested it with a U on an f shell, and without a U another choice of orbitals often changes a share by 10 to 60% of itself, and typically moves a centre by 0.1 eV, or by 0.3 for an early metal's d and 0.7 for a metal's p."}, "notes": ["The DFT code projects the states on free atoms' orbitals, made orthogonal by Löwdin's method, and our own script averages over energy, so counts and shares are approximate.", "A shell's centre is the mean energy of the middle 80% of its filled states, over all its element's atoms, and its marks are the means around their 10% and 90% points. Its count includes its share of the bonds, so a formally empty shell has one too.", "r²SCAN puts Gd's filled 4f states about 3 eV too high, and its empty ones too low.", "The U lowers the filled states of the shell that it acts on and raises the empty ones, so these figures depend on its size.", "The shares of the highest filled and the lowest empty state are means over any states that are degenerate with them. Those within 0.3 eV can differ, since a flatter band nearby can outweigh that state.", "The rest of the states lies in shells that aren't named, such as most elements' outer s, or in no orbital, as between the atoms. Most metals' empty p shells aren't projected on, so their neighbours' counts and shares take in part of that weight.", "The d shells of Ce and Gd are wide enough to take in part of the neighbours' states, so their weight in the filled states can be too high.", "These states are calculated without spin–orbit coupling, which would split Ce 4f and Gd 4f.", "The remaining notes are on the crystal's structure and ground state.", "In our tests on UO₂, CeO₂ and CeF₃, the gap in r²SCAN+U was about 1 to 3 eV too narrow (against the measured gaps in Chen and Kaltsoyannis, J. Phys. Chem. C 126, 11426, 2022; Lukens et al., Chemical Science, 2023; and Itoh et al., Journal of Luminescence, 2009).", "r²SCAN+U can choose the wrong magnetic order, or give one to a crystal that really has none."], "caution": "The crystal's structure or ground state is in some doubt; see the notes after the results.", "values": {"filled_shells": {"Ce 5d": {"electrons_per_atom": 1.8, "centre_eV": -2.23, "lower_mark_eV": -6.5, "upper_mark_eV": -0.2}, "Ce 4f": {"electrons_per_atom": 1.2, "centre_eV": -1.29, "lower_mark_eV": -2.1, "upper_mark_eV": -0.8}, "Gd 5d": {"electrons_per_atom": 1.6, "centre_eV": -2.88, "lower_mark_eV": -6.5, "upper_mark_eV": -0.2}, "Gd 4f": {"electrons_per_atom": 7.1, "centre_eV": -6.32, "lower_mark_eV": -6.5, "upper_mark_eV": -6.0}, "Cl 3p": {"electrons_per_atom": 5.4, "centre_eV": -5.73, "lower_mark_eV": -6.7, "upper_mark_eV": -4.8}}, "shares_within_0.3_eV_of_the_valence_band_top_percent": {"Gd 5d": 37, "Ce 5d": 32, "Ce 4f": 8, "Cl 3p": 6, "Gd 4f": 2, "the rest": 15}, "shares_within_0.3_eV_of_the_conduction_band_bottom_percent": {"Gd 4f": 52, "Ce 4f": 35, "Gd 5d": 6, "Ce 5d": 4, "Cl 3p": 1, "the rest": 2}, "shares_of_the_highest_filled_state_percent": {"Gd 5d": 38, "Ce 5d": 22, "Ce 4f": 11, "Cl 3p": 7, "Gd 4f": 2, "the rest": 20}, "shares_of_the_lowest_empty_state_percent": {"Ce 4f": 42, "Gd 5d": 28, "Gd 4f": 15, "Ce 5d": 9, "Cl 3p": 3, "the rest": 3}}, "structure": {"cell": {"a": 15.572, "b": 4.038, "c": 10.324, "beta": 117.36}, "sites": [["Ce", "4i", 0.0906, 0, 0.4442], ["Gd", "4i", 0.3597, 0, 0.2026], ["Cl", "4i", 0.1609, 0, 0.0065], ["Cl", "4i", 0.2687, 0, 0.3771], ["Cl", "4i", 0.4588, 0, 0.7768]], "relaxed_in": "r²SCAN+U (U = 1 eV on Ce)", "starting_structure": "a calculated one from the Open Quantum Materials Database"}, "ground_state": {"method": "r²SCAN+U", "program": "dft", "energy_above_hull_meV_per_atom": 50, "magnetic_order": "antiferromagnetic"}, "notes_on_the_results": {"notes": ["Energies are from the valence-band top, and states are counted down to −12 eV, or −17 for Ce 5d, Gd 5d and Cl 3p. A shell may have gaps between its marks, so its centre is a mean and needn't be a level. Weight in a distant band can pull a mark far out, and the centre too.", "The remaining notes are on the crystal's structure and ground state.", "An order of the f orbitals strains the crystal by up to 0.6% and shifts atoms by up to 0.02 Å, which is averaged out in the structure that is given.", "The electrons with a U may settle in several states, and this is the lowest that a search found in this cell."]}, "run_times": {"this_property": ["r²SCAN+U single point with density of states (20 atoms, 4×4×4 k-mesh, 384-point k-mesh for the density of states, spin-polarised): 4.8 min on 16 vCPUs (Intel Xeon)."]}}